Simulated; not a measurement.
{"formula": "SrPt2ZnGa", "space_group": "I-4m2", "property": "electric field gradients and quadrupole couplings", "method": {"name": "r²SCAN", "program": "dft", "known_error": "These runs use's own PAW data, which differ from the ground state's."}, "notes": ["The gradients are for atoms at rest. Vzz is the tensor's principal value of largest size. A coupling is the size of eQVzz/h, for the isotope's tabulated quadrupole moment Q (Stone, IAEA, INDC(NDS)-0833, 2021).", "Spin–orbit coupling is left out, which can move the gradients at and beside Pt. In our tests it moved some heavy elements' by next to nothing, and Bi's in Bi₂Se₃ by over half.", "We haven't compared a gradient at Pt with measurement, so the known error doesn't cover it."], "caution": "Some of these results are doubtful; see the notes after them.", "values": {"sites": {"Sr": {"Vzz_1e21_V_per_m2": 5.22, "asymmetry": 0.0, "isotope": "87Sr", "quadrupole_coupling_size_MHz": 38.5, "highest_NQR_line_MHz": 6.42}, "Pt": {"Vzz_1e21_V_per_m2": -15.6, "asymmetry": 0.38, "Vzz_axis": "along c (towards a neighbouring Pt)"}, "Zn": {"Vzz_1e21_V_per_m2": 1.49, "asymmetry": 0.0, "isotope": "67Zn", "quadrupole_coupling_size_MHz": 4.4, "highest_NQR_line_MHz": 1.32}, "Ga": {"Vzz_1e21_V_per_m2": -0.95, "asymmetry": 0.0, "isotope": "69Ga", "quadrupole_coupling_size_MHz": 3.93, "highest_NQR_line_MHz": 1.96}}}, "structure": {"cell": {"a": 4.259, "c": 10.969}, "sites": [["Sr", "2a", 0, 0, 0], ["Pt", "4e", 0, 0, 0.3773], ["Zn", "2c", 0, 0.5, 0.25], ["Ga", "2d", 0, 0.5, 0.75]], "relaxed_in": "r²SCAN", "starting_structure": "a calculated one from the Alexandria database"}, "ground_state": {"method": "r²SCAN", "program": "dft", "energy_above_hull_meV_per_atom": 28, "magnetic_order": "none"}, "notes_on_the_results": {"notes": ["By Löwdin's projections in the DFT code, Pt's d orbitals hold 9.16 electrons, and dxy + dx²−y² − (dxz + dyz)/2 − dz² is +0.03, with z along the axis of Vzz. These counts move charge from anions to cations, so they compare only between sites with like neighbours, and to about 0.03 electron. A positive imbalance makes Vzz more positive, but uneven p orbitals, which aren't counted, often outweigh it.", "The gradient at Pt is what is left of large parts that cancel.", "At Sr, Zn and Ga, a coarser mesh of k-points may change the gradient by up to a quarter, or by 0.04 × 10²¹ V/m² where it is small."]}, "run_times": {"this_property": ["r²SCAN single point with electric field gradients (5 atoms, 4,000 k-points): 38 s on 4 vCPUs (Intel Xeon).", "r²SCAN single point with electric field gradients on a coarser k-mesh as a check (5 atoms, 1,944 k-points): 40 s on 4 vCPUs (Intel Xeon).", "r²SCAN single point (5 atoms, 864 k-points): 21 s on 4 vCPUs (AMD EPYC).", "Together these used 6.6 vCPU-minutes."]}}